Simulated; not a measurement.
{"series": "Permittivity and gap: perovskite SrTiO₃, as a (hkl) film at +1% biaxial strain", "what_changes": "the film's plane", "about": "These values are gathered from the members' own records, and the series may have further members that aren't given here. A pair of members is compared in the methods that have both. The methods disagree on it if two put it in opposite orders, each by more than any stated margin, and it's otherwise too close to tell if one is within that margin. Signs are counted likewise. A percentage is null where the mean size is within the margin. Agreement between methods doesn't show that they're right.", "quantities": [{"quantity": "1000 over the static permittivity normal to the film", "methods_and_checks": ["DFT in VASP at 0 K, in small ordered cells, from structures that the learned potential PET-MAD proposed. Each functional has its own relaxations. A ferroelectric cell's permittivity is that of one frozen domain. So a dopant or strain that makes it more polar can lower it here, and yet raise it at room temperature, by bringing the Curie point nearer. No such permittivity has a check against measurements. Of the checks against measurements that bear on such cells, r²SCAN+rVV10 passed 2 and missed 3, as the members' records say. Undoped SrTiO₃ is slightly ferroelectric here in r²SCAN+rVV10 and PBEsol, but not in the LDA, so a change that undoes this can raise its permittivity. The real crystal isn't polar even when cold, because of its ions' quantum motion, which is left out here."], "members": [{"member": "(001)", "note": "By formal charges, its ions' shifts give a polarisation in µC/cm² of 17.2 in r²SCAN+rVV10, 19.5 in PBEsol and 14.5 in the LDA. Its own record lists a doubt.", "r²SCAN+rVV10": 4.9, "PBEsol": 4.0, "LDA": 5.8}, {"member": "(110)", "note": "By formal charges, its ions' shifts give a polarisation in µC/cm² of 14.6 in r²SCAN+rVV10, 17.7 in PBEsol and 9.1 in the LDA. Its own record lists a doubt.", "r²SCAN+rVV10": 1.9, "PBEsol": 4.3, "LDA": 2.4}, {"member": "(111)", "note": "By formal charges, its ions' shifts give a polarisation in µC/cm² of 14.6 in r²SCAN+rVV10, 17.3 in PBEsol and 7.4 in the LDA. Its own record lists a doubt.", "r²SCAN+rVV10": 4.9, "PBEsol": 6.0, "LDA": 0.8}], "agreement": {"margin": 0.3, "all methods": {"on_each_member's_sign": {"agree": 3, "disagree": 0}, "on_each_pair's_order": {"agree": 0, "disagree": 2, "too_close_to_tell": 1}}, "PBEsol against r²SCAN+rVV10": {"on_each_member's_sign": {"agree": 3, "disagree": 0}, "on_each_pair's_order": {"agree": 1, "disagree": 0, "too_close_to_tell": 2}, "mean_difference": 0.867, "mean_absolute_difference_as_percent_of_the_mean_size": 37.6, "mean_absolute_difference_in_changes_between_members_as_percent_of_their_mean_size": 110.0}, "LDA against r²SCAN+rVV10": {"on_each_member's_sign": {"agree": 3, "disagree": 0}, "on_each_pair's_order": {"agree": 1, "disagree": 1, "too_close_to_tell": 1}, "mean_difference": -0.9, "mean_absolute_difference_as_percent_of_the_mean_size": 47.0, "mean_absolute_difference_in_changes_between_members_as_percent_of_their_mean_size": 166.7}}}, {"quantity": "1000 over the mean static permittivity", "methods_and_checks": ["DFT in VASP at 0 K, in small ordered cells, from structures that the learned potential PET-MAD proposed. Each functional has its own relaxations. A ferroelectric cell's permittivity is that of one frozen domain. So a dopant or strain that makes it more polar can lower it here, and yet raise it at room temperature, by bringing the Curie point nearer. No such permittivity has a check against measurements. Of the checks against measurements that bear on such cells, r²SCAN+rVV10 passed 2 and missed 3, as the members' records say. Undoped SrTiO₃ is slightly ferroelectric here in r²SCAN+rVV10 and PBEsol, but not in the LDA, so a change that undoes this can raise its permittivity. The real crystal isn't polar even when cold, because of its ions' quantum motion, which is left out here."], "members": [{"member": "(001)", "note": "By formal charges, its ions' shifts give a polarisation in µC/cm² of 17.2 in r²SCAN+rVV10, 19.5 in PBEsol and 14.5 in the LDA. Its own record lists a doubt.", "r²SCAN+rVV10": 6.4, "PBEsol": 5.9}, {"member": "(110)", "note": "By formal charges, its ions' shifts give a polarisation in µC/cm² of 14.6 in r²SCAN+rVV10, 17.7 in PBEsol and 9.1 in the LDA. Its own record lists a doubt.", "r²SCAN+rVV10": 1.5, "PBEsol": 4.2, "LDA": 2.0}, {"member": "(111)", "note": "By formal charges, its ions' shifts give a polarisation in µC/cm² of 14.6 in r²SCAN+rVV10, 17.3 in PBEsol and 7.4 in the LDA. Its own record lists a doubt.", "r²SCAN+rVV10": 3.6, "PBEsol": 4.1}]}, {"quantity": "the permittivity between fields of ±1 MV/cm normal to the film", "methods_and_checks": ["DFT in VASP at 0 K, in small ordered cells, from structures that the learned potential PET-MAD proposed. Each functional has its own relaxations. Of the checks against measurements that bear on such cells, r²SCAN+rVV10 passed none and missed 1, as the members' records say."], "members": [{"member": "(001)", "note": "Its own record lists a doubt.", "r²SCAN+rVV10": 150.0, "PBEsol": 160.0, "LDA": 139.0}, {"member": "(110)", "note": "The field switches it in every functional. Its own record lists a doubt.", "r²SCAN+rVV10": 261.0, "PBEsol": 286.0, "LDA": 239.0}, {"member": "(111)", "note": "The field switches it in every functional. Its own record lists a doubt.", "r²SCAN+rVV10": 337.0, "PBEsol": 375.0, "LDA": 297.0}], "agreement": {"margin": 8.9, "all methods": {"on_each_member's_sign": {"agree": 3, "disagree": 0}, "on_each_pair's_order": {"agree": 3, "disagree": 0}}, "PBEsol against r²SCAN+rVV10": {"on_each_member's_sign": {"agree": 3, "disagree": 0}, "on_each_pair's_order": {"agree": 3, "disagree": 0}, "mean_difference": 24.3, "mean_absolute_difference_as_percent_of_the_mean_size": 9.8, "mean_absolute_difference_in_changes_between_members_as_percent_of_their_mean_size": 15.0}, "LDA against r²SCAN+rVV10": {"on_each_member's_sign": {"agree": 3, "disagree": 0}, "on_each_pair's_order": {"agree": 3, "disagree": 0}, "mean_difference": -24.3, "mean_absolute_difference_as_percent_of_the_mean_size": 9.8, "mean_absolute_difference_in_changes_between_members_as_percent_of_their_mean_size": 15.5}}}, {"quantity": "the gap, in eV", "methods_and_checks": ["DFT in VASP at 0 K, in small ordered cells, from structures that the learned potential PET-MAD proposed. Each functional has its own relaxations, but for the hybrids and any G₀W₀, which are on the r²SCAN+rVV10 structures. Of the checks against measurements that bear on such cells, HSE06 passed 1 and missed none, as the members' records say."], "members": [{"member": "(001)", "note": "Its own record lists a doubt.", "r²SCAN+rVV10": 2.5, "PBEsol": 2.17, "LDA": 2.09, "HSE06": 3.62, "dielectric-dependent hybrid": 3.59}, {"member": "(110)", "note": "Its own record lists a doubt.", "r²SCAN+rVV10": 2.35, "PBEsol": 2.06, "LDA": 2.02, "HSE06": 3.46, "dielectric-dependent hybrid": 3.42}, {"member": "(111)", "note": "Its own record lists a doubt.", "r²SCAN+rVV10": 2.43, "PBEsol": 2.11, "LDA": 2.01, "HSE06": 3.54, "dielectric-dependent hybrid": 3.5}], "agreement": {"margin": 0.02, "all methods": {"on_each_member's_sign": {"agree": 3, "disagree": 0}, "on_each_pair's_order": {"agree": 2, "disagree": 0, "too_close_to_tell": 1}}, "PBEsol against r²SCAN+rVV10": {"on_each_member's_sign": {"agree": 3, "disagree": 0}, "on_each_pair's_order": {"agree": 3, "disagree": 0}, "mean_difference": -0.313, "mean_absolute_difference_as_percent_of_the_mean_size": 12.9, "mean_absolute_difference_in_changes_between_members_as_percent_of_their_mean_size": 26.7}, "LDA against r²SCAN+rVV10": {"on_each_member's_sign": {"agree": 3, "disagree": 0}, "on_each_pair's_order": {"agree": 2, "disagree": 0, "too_close_to_tell": 1}, "mean_difference": -0.387, "mean_absolute_difference_as_percent_of_the_mean_size": 15.9, "mean_absolute_difference_in_changes_between_members_as_percent_of_their_mean_size": 60.0}, "HSE06 against r²SCAN+rVV10": {"on_each_member's_sign": {"agree": 3, "disagree": 0}, "on_each_pair's_order": {"agree": 3, "disagree": 0}, "mean_difference": 1.11, "mean_absolute_difference_as_percent_of_the_mean_size": 45.9, "mean_absolute_difference_in_changes_between_members_as_percent_of_their_mean_size": 6.7}, "dielectric-dependent hybrid against r²SCAN+rVV10": {"on_each_member's_sign": {"agree": 3, "disagree": 0}, "on_each_pair's_order": {"agree": 3, "disagree": 0}, "mean_difference": 1.08, "mean_absolute_difference_as_percent_of_the_mean_size": 44.4, "mean_absolute_difference_in_changes_between_members_as_percent_of_their_mean_size": 13.3}}}]}